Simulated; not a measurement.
{"material": "amorphous Ge₂₆Te₆₆S₈", "family": "selector and phase-change alloys", "design": {"base": "Te", "second": "Ge", "second_percent": 26, "third": "S", "third_percent": 8, "fourth": null, "fourth_percent": 0}, "nominal_atomic_percent": {"Ge": 26.0, "S": 8.0, "Te": 66.0}, "method": "One cell of this glass, which learned potentials quenched from the melt and DFT then relaxed. One cell's values scatter about the glass's. The melts were cooled under a load, which was chosen to bring six trial glasses near their measured densities. So fast a quench leaves more disorder than a real glass has, and the composition may really crystallise or unmix. VASP then calculated the cells in r²SCAN+rVV10 at one k-point, without spin. A cell counts as relaxed if no force is over 0.15 eV/Å. A learned potential proposes how the ions follow a strain or a field, and directions in which it slides are pinned. That can leave one cell's modulus a fifth too high. The moduli are Voigt's averages, an upper bound. Neighbours are counted within 0.4 Å of the sum of their covalent radii but not across four-membered rings, and their means are over the atoms. The mean bond length averages each kind of bond's median. The formation energy is from the elements' crystals and molecules, whose runs had their own cutoff and k-meshes, with no correction. The electrons' responses are plain r²SCAN's. The spectrum is of independent electrons on a finer mesh, with the empty bands raised by HSE06's shift. Tauc's line is fitted where α is 100,000 to 400,000 per cm. The index is at 1550 nm, from that spectrum alone. The index leaves out the defects' absorption, below the Tauc gap or under 0.25 eV in r²SCAN. A nearly gapless cell's index can be a fifth from the others'.", "check_against_measurements": {"summary": "Against measurements on chalcogenide films and glasses, this method's mean error, and its root-mean-square error in a change, were: density 3% low and 4% (32 cases, and 1 with no value); Young's modulus 14% low and 20% (32 cases); index 7% high and 11% (18 cases); dielectric constant κ 4% high and 24% (8 cases, and 2 with no value); Tauc gap 22% low and 29% (27 cases). Over amorphous materials of all sorts, they were 1% high and 2% for 50 bond lengths, and 1% high and 13% for 53 coordination numbers. Between like materials the Tauc gap did no better than predicting no change. There were too few cases to judge dielectric constant κ. No formation energy or thermal conductivity was compared.", "properties": {"density": {"bar": "met", "least_change_taken_as_resolved": "10%"}, "Young's modulus": {"bar": "missed, with an error in a change of 20%, against a bar of 13% and 44% for predicting no change", "least_change_taken_as_resolved": "22%"}, "refractive index": {"bar": "missed, with an error in a change of 11%, against a bar of 3.5% and 22% for predicting no change", "least_change_taken_as_resolved": "13%"}, "mean bond length": {"bar": "missed, with an error in a change of 2.7% among films, against a bar of 2% and 22% for predicting no change", "least_change_taken_as_resolved": "4%"}, "mean coordination number": {"bar": "missed, with an error in a change of 13% (15% among films), against a bar of 10% and 69% for predicting no change", "least_change_taken_as_resolved": "17%"}}, "failed": {"Tauc gap, between like materials": "an error in a change of 29%, against a bar of 9% and 24% for predicting no change"}}, "atoms_in_the_cell": {"Ge": 26, "S": 8, "Te": 66}, "density_g_per_cm3": 5.134, "youngs_modulus_gpa": 18.379, "mean_coordination": 2.58, "mean_bond_length_angstrom": 2.626, "formation_energy_ev_per_atom": 0.032, "refractive_index": 3.988, "tauc_gap_ev": 0.716, "bulk_modulus_gpa": 16.1, "shear_modulus_gpa": 7.016, "hse06_gap_between_levels_at_gamma_ev": 0.939, "failures": ["It gave no response to a field. Its Born charges missed their sum rule by over 0.1 e an atom, as a stalled run's can, and it is left out."], "structure_from_the_learned_potential": {"cubic_cell_side_angstrom": 14.989, "positions_angstrom": {"Ge": [[9.519, 10.563, 6.882], [1.628, 4.342, 0.273], [14.63, 1.757, 3.807], [2.964, 3.379, 2.892], [13.885, 12.576, 13.389], [11.032, 6.934, 2.168], [6.086, 7.479, 14.477], [6.119, 10.832, 1.588], [8.997, 5.071, 14.576], [9.454, 8.458, 3.421], [6.657, 14.226, 0.394], [8.551, 10.404, 2.165], [11.553, 3.041, 6.132], [10.918, 11.441, 14.447], [1.55, 1.055, 12.06], [8.358, 2.348, 13.115], [9.061, 5.23, 4.62], [0.038, 10.85, 3.62], [4.859, 2.498, 11.132], [3.92, 1.022, 9.279], [5.291, 14.311, 8.128], [10.045, 2.802, 9.855], [11.915, 11.238, 10.747], [14.589, 3.961, 13.836], [1.4, 12.66, 13.581], [7.457, 13.818, 5.028]], "S": [[9.677, 9.761, 0.299], [8.002, 7.219, 4.617], [10.429, 4.906, 2.871], [2.768, 2.926, 12.088], [5.491, 14.74, 5.987], [3.3, 2.896, 0.707], [2.226, 14.746, 13.785], [9.128, 2.898, 0.161]], "Te": [[13.431, 7.329, 3.086], [7.646, 2.564, 8.787], [4.186, 12.09, 9.142], [10.706, 5.189, 10.856], [3.399, 2.916, 7.513], [7.55, 8.621, 12.651], [4.985, 4.835, 3.685], [11.121, 9.78, 4.975], [1.715, 14.712, 9.847], [7.509, 6.294, 1.262], [0.996, 5.049, 2.691], [7.818, 4.815, 12.219], [13.048, 13.613, 11.115], [1.299, 12.512, 6.746], [4.993, 12.424, 3.379], [6.024, 11.947, 14.283], [10.364, 5.281, 6.861], [11.271, 6.409, 14.543], [7.671, 3.037, 4.468], [12.03, 1.858, 8.418], [11.009, 12.615, 7.598], [2.324, 6.709, 14.385], [2.082, 8.958, 8.741], [4.576, 8.753, 1.202], [7.071, 5.277, 8.29], [9.481, 13.011, 13.012], [2.092, 11.486, 0.744], [5.241, 13.489, 11.37], [3.737, 10.095, 5.267], [0.364, 10.041, 10.63], [12.633, 12.978, 0.727], [5.444, 8.378, 10.828], [13.707, 6.336, 7.83], [9.332, 11.169, 10.95], [13.397, 4.692, 10.13], [14.185, 10.902, 6.082], [14.071, 1.791, 12.433], [4.604, 5.747, 13.179], [4.741, 7.763, 6.78], [14.711, 14.819, 7.201], [6.428, 10.071, 8.796], [3.187, 5.871, 5.582], [12.825, 10.113, 13.073], [12.73, 3.727, 0.637], [9.935, 12.383, 3.168], [2.688, 10.817, 12.304], [12.766, 9.639, 8.977], [2.214, 1.417, 4.453], [4.494, 4.756, 9.347], [9.089, 8.67, 8.57], [4.75, 14.857, 2.028], [9.092, 14.456, 1.327], [9.176, 14.618, 7.114], [1.406, 6.281, 8.525], [10.179, 1.698, 4.345], [7.503, 14.224, 9.489], [13.326, 9.872, 1.898], [13.811, 3.886, 5.072], [13.33, 14.702, 4.79], [14.295, 1.438, 1.251], [0.962, 13.087, 2.684], [10.234, 1.107, 11.804], [14.689, 6.089, 12.288], [6.153, 0.966, 13.418], [1.876, 8.951, 3.602], [7.235, 11.231, 5.864]]}}, "structure_relaxed_by_dft": {"cubic_cell_side_angstrom": 15.063, "positions_angstrom": {"Ge": [[9.593, 10.566, 6.869], [1.554, 4.313, 0.375], [14.677, 1.771, 3.853], [2.998, 3.46, 2.992], [13.914, 12.689, 13.359], [10.971, 6.983, 2.162], [6.007, 7.518, 14.558], [6.174, 10.968, 1.467], [9.013, 5.038, 14.602], [9.431, 8.542, 3.38], [6.662, 14.283, 0.348], [8.585, 10.483, 2.077], [11.506, 3.026, 6.073], [10.942, 11.535, 14.485], [1.527, 1.075, 12.082], [8.46, 2.286, 13.132], [9.001, 5.29, 4.597], [0.087, 10.873, 3.726], [4.858, 2.528, 11.234], [4.02, 1.057, 9.352], [5.42, 14.388, 8.233], [10.183, 2.743, 9.952], [11.971, 11.216, 10.621], [14.679, 3.968, 13.911], [1.341, 12.742, 13.629], [7.438, 13.821, 5.021]], "S": [[9.847, 9.781, 0.301], [7.984, 7.305, 4.6], [10.344, 4.942, 2.827], [2.752, 2.933, 12.185], [5.501, 14.753, 6.07], [3.338, 3.02, 0.787], [2.131, 14.857, 13.844], [9.221, 2.872, 0.111]], "Te": [[13.4, 7.315, 3.068], [7.767, 2.626, 8.868], [4.336, 12.216, 9.37], [10.888, 5.049, 11.053], [3.518, 2.995, 7.57], [7.563, 8.498, 12.718], [4.942, 5.021, 3.741], [11.15, 9.918, 4.861], [1.783, 14.81, 9.882], [7.421, 6.197, 1.185], [0.969, 5.081, 2.814], [7.949, 4.758, 12.192], [13.04, 13.65, 11.047], [1.423, 12.75, 6.702], [4.986, 12.457, 3.337], [5.899, 12.059, 14.218], [10.426, 5.328, 6.759], [11.266, 6.429, 14.642], [7.562, 3.115, 4.535], [12.1, 1.886, 8.403], [11.13, 12.596, 7.588], [2.136, 6.79, 14.633], [2.195, 9.019, 8.838], [4.67, 8.832, 1.316], [7.218, 5.358, 8.342], [9.416, 12.932, 12.991], [2.042, 11.596, 0.736], [5.353, 13.894, 11.508], [3.816, 10.213, 5.282], [0.414, 9.901, 10.773], [12.689, 13.066, 0.644], [5.44, 8.476, 10.905], [13.941, 6.362, 8.133], [9.394, 10.997, 10.985], [13.619, 4.516, 10.263], [14.516, 10.912, 6.27], [14.104, 1.831, 12.501], [4.326, 6.025, 13.191], [4.747, 7.902, 6.821], [14.849, 14.979, 7.249], [6.463, 10.154, 8.861], [3.164, 5.93, 5.753], [12.813, 10.254, 13.057], [12.81, 3.711, 0.648], [9.972, 12.442, 3.133], [2.702, 10.89, 12.425], [12.893, 9.262, 9.162], [2.208, 1.465, 4.502], [4.641, 4.823, 9.387], [9.185, 8.647, 8.533], [4.735, 14.877, 1.96], [9.108, 14.495, 1.225], [9.315, 14.628, 7.098], [1.59, 6.313, 8.674], [10.029, 1.744, 4.307], [7.715, 14.407, 9.503], [13.464, 9.893, 1.966], [13.682, 3.94, 4.9], [13.359, 14.836, 4.889], [14.345, 1.441, 1.28], [0.974, 13.131, 2.779], [10.271, 0.909, 11.817], [14.922, 6.096, 12.369], [6.121, 1.12, 13.595], [1.953, 8.983, 3.673], [7.297, 11.233, 5.869]]}}, "run_times": ["melt and quench on a learned NEP in LAMMPS, and an anneal on PET-MAD-S 1.6, 6 runs (100 atoms): 719 to 1,628 s each on 4 vCPUs (AMD EPYC, Intel Xeon).", "r²SCAN+rVV10 relaxation in VASP, 6 runs (100 atoms): 789 to 2,393 s each on 16 vCPUs (AMD EPYC, Intel Xeon).", "r²SCAN response to a field in VASP, 4 runs (100 atoms): 6,275 to 11,010 s each on 16 vCPUs (AMD EPYC).", "r²SCAN+rVV10 force constants in VASP, 3 runs (100 atoms): 537 to 764 s each on 16 vCPUs (AMD EPYC, Intel Xeon).", "r²SCAN+rVV10 elastic constants in VASP, 6 runs (100 atoms): 1,624 to 2,258 s each on 16 vCPUs (AMD EPYC).", "HSE06 levels in VASP, 4 runs (100 atoms): 247 to 415 s each on 16 vCPUs (AMD EPYC, Intel Xeon).", "r²SCAN optical spectrum in VASP, 4 runs (100 atoms): 589 to 1,550 s each on 16 vCPUs (AMD EPYC, Intel Xeon)."]}